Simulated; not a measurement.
{"formula": "Ca2BiO2(AsO4)", "space_group": "Cmc2_1", "property": "point defect", "of": {"defect": "As vacancy"}, "method": {"name": "HSE06 supercell at one k-point, with the atoms held where r²SCAN left them after a search in PBEsol, and corrected for its size", "program": "VASP 6.6.1, with our DFT code for the band gap and the permittivities, and pydefect 0.10.1 for the correction", "known_error": "This sort of defect wasn't checked systematically, but donors' levels deeper than 0.1 eV were 0.3 eV from measured ones on average, and anion vacancies' 0.5 eV."}, "notes": ["Charges from +3 to −5 were calculated, in a supercell of 80 atoms whose images lie 10.5 Å apart. There, at one mean-value k-point, away from Γ, VASP relaxed 72 defect structures with PBEsol, and then, with r²SCAN, the best at each charge that the defect held. A relaxation stops, often at its first step in the second functional, once it is predicted to gain under 4 meV more in the first or 8 meV in the second, and that gain is counted. One that runs out of steps may have up to 50 meV left. The size correction (after Kumagai and Oba) uses a static permittivity of 9.8 to 14.9 by axis.", "The remaining notes are on the crystal's structure and ground state.", "With spin–orbit coupling a gap in r²SCAN is usually too narrow, so it needn't be nearer the real one than the gap without."], "caution": "Some of these results are doubtful; see the notes after them.", "structure": {"cell": {"a": 8.872, "b": 11.927, "c": 5.553}, "sites": [["Ca", "8b", 0.1973, 0.1061, 0], ["Bi", "4a", 0, 0.4099, 0.0096], ["As", "4a", 0, 0.1821, 0.4561], ["O", "4a", 0, 0.0522, 0.3276], ["O", "4a", 0, 0.1823, 0.7599], ["O", "8b", 0.1523, 0.4977, 0.7498], ["O", "8b", 0.1566, 0.2447, 0.344]], "relaxed_in": "r²SCAN", "starting_structure": "a measured one from the Crystallography Open Database"}, "values": {"stable_charges": null, "transition_levels": null}, "ground_state": {"method": "r²SCAN", "program": "our DFT code", "energy_above_hull_meV_per_atom": 0, "magnetic_order": "none"}, "notes_on_the_results": {"notes": ["VASP then ran HSE06 on ten of the defect's structures and on the perfect cell, with the atoms held. Those are the states that were stable in r²SCAN or might become so, and the hybrid hasn't tested any other charge. The valence-band top is the perfect cell's highest level, moved by r²SCAN's step from its k-point to the true top, and the gap of 4.5 eV is HSE06's by our DFT code. These values leave out spin–orbit coupling, which narrows the ground state's gap by 0.35 eV.", "Its levels in HSE06 aren't settled, since not every run finished soundly.", "Counting from the valence-band top, the study from r²SCAN's energies, in the same gap, has (+2/+1) at 0.76 eV; (+1/0) at 1.40 eV; (0/−2) at 1.89 eV; (−2/−3) at 2.17 eV; (−3/−5) at 2.58 eV.", "These further numbers aren't settled. By HSE06's own states, at +2, +1, 0, −1, −2, −3, −4 and −5, (+2/+1) lies 0.69 eV above the valence-band top, (+1/0) lies 1.44 eV above the valence-band top, (0/−1) lies 2.02 eV above the valence-band top, (−1/−3) lies 2.19 eV above the valence-band top, the metastable (−4/−5) lies 2.13 eV below the conduction-band bottom and (−3/−5) lies 1.84 eV below the conduction-band bottom.", "The remaining notes are on the crystal's structure and ground state.", "Without spin–orbit coupling, a wide gap in r²SCAN of an oxide of Bi is typically within about 10% of the measured edge of absorption."]}, "run_times": {"this_property": ["Our DFT code, r²SCAN single point (20 atoms, 36 k-points): 14 s on 4 vCPUs (AMD EPYC).", "Our DFT code, HSE06 single point with band energies (20 atoms, 36 k-points, bands at 2 k-points): 82 s on 16 vCPUs (AMD EPYC).", "Our DFT code, r²SCAN single point with band energies (20 atoms, 64 k-points, bands at 4 k-points): 23 s on 4 vCPUs (AMD EPYC).", "Our DFT code, r²SCAN DFPT Γ-point phonons, permittivity and Born charges with their ground state (20 atoms, 36 k-points, further k-points of its own for the field's response): 98 s on 4 vCPUs (AMD EPYC 9R45).", "pydefect, finite-size charge corrections, 101 runs: 2 to 6 s each on 4 vCPUs, summing to 4.8 min.", "Its runs, timed or not, include those on the perfect crystal, and the semilocal search for the defect's structures."]}}